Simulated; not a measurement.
{"formula": "Zr2TiAl", "space_group": "Fm-3m", "property": "relaxed structure and formation energy", "method": {"name": "r²SCAN", "program": "dft", "known_error": "On alloys and other crystals with few anions or none in our tests, it missed measured formation enthalpies by 0.05 eV per atom and volumes by 1.5% on average. Its competing phases and elements may have used one too. Put on one zero, their energies agreed within 0.13 meV per atom in nine of ten, but about one magnetic run in fifty ended in another state."}, "notes": ["A learned potential took the relaxation's first steps, and DFT finished it. No distortion of lower symmetry was looked for, except any that an order of spins or orbitals brings, so the crystal may be unstable against one.", "The hull is built from a list of measured and predicted phases of these elements, in the same method. Most of those were relaxed by a learned potential and then loosely by DFT, which in a few left the potential's cell as it was.", "In our tests the cohesive energies of 22 transition metals missed by 0.4 eV per atom on average, and a compound carries its elements' errors in proportion.", "The states at the Fermi level are averaged over about 0.1 eV.", "The formation energy is relative to ω-Zr (lower in r²SCAN than its usual form), ω-Ti (lower in r²SCAN than its usual form) and fcc Al.", "A real form can lie above another if it is made at high pressure or temperature. DFT can also misrank two forms, as r²SCAN puts rutile above anatase, and hcp Co above bcc.", "r²SCAN can give a metal moments that are too large, or that the real one lacks, and can choose the wrong order."], "structure": {"cell": {"a": 6.855}, "sites": [["Zr", "8c", 0.25, 0.25, 0.25], ["Ti", "4a", 0, 0, 0], ["Al", "4b", 0.5, 0.5, 0.5]], "relaxed_in": "r²SCAN", "before_relaxation": {"source": "a calculated one from the Materials Project", "space_group": "Fm-3m", "cell": {"a": 6.858}, "sites": [["Zr", "8c", 0.25, 0.25, 0.25], ["Ti", "4a", 0, 0, 0], ["Al", "4b", 0.5, 0.5, 0.5]]}}, "values": {"formation_energy_eV_per_atom": -0.236, "energy_above_hull_meV_per_atom": 69, "cohesive_energy_eV_per_atom": 5.15, "band_gap_eV": 0.0, "states_at_fermi_level_per_eV_per_atom": 0.76, "unenhanced_sommerfeld_coefficient_mJ_per_K2_per_mol_of_atoms": 1.8, "density_g_per_cm3": 5.3, "volume_Å3_per_atom": 20.13, "magnetic_order": "ferromagnetic", "kind_of_order_is_decided_in_this_method": true, "net_moment_μB_per_formula_unit": 2.5, "dimensions_of_bonding": 3, "is_polar": false, "nearest_neighbours_Å": {"Zr–Al": 2.97, "Zr–Ti": 2.97}, "neighbours": {"Zr": "4 Ti at 2.97 Å, 4 Al at 2.97 Å and 6 Zr at 3.43 Å", "Ti": "8 Zr at 2.97 Å and 6 Al at 3.43 Å", "Al": "8 Zr at 2.97 Å and 6 Ti at 3.43 Å"}, "lowest_mixture_of_other_formulas": [{"formula": "Zr3Al", "space_group": "Pm-3m", "share_of_atoms": 0.667, "formation_energy_eV_per_atom": -0.309, "structure_is_from": "the Materials Project"}, {"formula": "Ti3Al", "space_group": "P6_3/mmc", "share_of_atoms": 0.333, "formation_energy_eV_per_atom": -0.296, "structure_is_from": "the Materials Project"}], "energy_above_that_mixture_meV_per_atom": 69}, "notes_on_the_results": {"notes": ["Another structure of this formula, one from Alexandria in space group P4/mmm, lies 39 meV per atom below the crystal. That structure has a formation energy of −0.275 eV per atom and 19.5 Å³ per atom, and is listed with 4 atoms in its primitive cell. On its own mesh of k-points, that structure's gap is zero in r²SCAN.", "The relaxed crystal is itself among the listed phases, one from the Materials Project, and the Materials Project or the COD lists a sample in its space group."]}, "run_times": {"relaxation_and_ground_state": ["The learned potential PET-MAD, first guess at the structure, which DFT may not use (4 atoms): 9 s on 4 vCPUs (Intel Xeon).", "r²SCAN single point, 7 runs: from 4 s (4 atoms, 5×5×5 k-mesh, spin-polarised) to 23 s (16 atoms, 128 k-points, spin-polarised, light settings) on 4 vCPUs (AMD EPYC), summing to 78 s.", "r²SCAN single point (8 atoms, 1,372 k-points, spin-polarised): 12 s on 16 vCPUs (AMD EPYC).", "r²SCAN relaxation (4 atoms, 8×8×8 k-mesh, spin-polarised, 4 steps): 9 s on 4 vCPUs (AMD EPYC).", "r²SCAN relaxation, 2 runs (spin-polarised): 8 s (8 atoms, 256 k-points, 5 steps) and 9 s (4 atoms, 14×14×14 k-mesh, 4 steps) on 16 vCPUs (AMD EPYC).", "r²SCAN single point with band energies (4 atoms, 14×14×14 k-mesh, bands at 108 k-points, spin-polarised): 16 s on 4 vCPUs (AMD EPYC).", "Together these used 15 vCPU-minutes."]}}